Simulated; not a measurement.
{"formula": "V12Ge3P", "space_group": "Pmmm", "property": "relaxed structure and formation energy", "method": {"name": "r²SCAN", "program": "dft", "known_error": "On alloys and other crystals with few anions or none in our tests, it missed measured formation enthalpies by 0.05 eV per atom and volumes by 1.5% on average. Its competing phases and elements may have used any of our builds. Put on one zero, their energies agreed within 0.13 meV per atom in nine of ten, but about one magnetic run in fifty ended in another state."}, "notes": ["A learned potential took the relaxation's first steps, and DFT finished it. No distortion of lower symmetry was looked for, except any that an order of spins or orbitals brings, so the crystal may be unstable against one.", "The hull is built from a list of measured and predicted phases of these elements, in the same method. Most of those were relaxed by a learned potential and then loosely by DFT, which in a few left the potential's cell as it was.", "In our tests the cohesive energies of 22 transition metals missed by 0.4 eV per atom on average, and a compound carries its elements' errors in proportion.", "The states at the Fermi level are averaged over about 0.1 eV.", "A label such as V1 counts that element's sites, in the structure's order.", "The formation energy is relative to bcc V, diamond Ge and black P (measured enthalpies usually start from red P or else from white P, which lies higher).", "Our list of phases has no other structure of this formula, so none was compared."], "caution": "Some of these results are doubtful; see the notes after them.", "values": {"formation_energy_eV_per_atom": -0.464, "energy_above_hull_meV_per_atom": 8, "cohesive_energy_eV_per_atom": 4.91, "band_gap_eV": 0.0, "states_at_fermi_level_per_eV_per_atom": 1.23, "unenhanced_sommerfeld_coefficient_mJ_per_K2_per_mol_of_atoms": 2.91, "density_g_per_cm3": 6.87, "volume_Å3_per_atom": 13.0, "magnetic_order": "ferromagnetic", "kind_of_order_is_decided_in_this_method": false, "net_moment_μB_per_formula_unit": 0.69, "dimensions_of_bonding": 3, "is_polar": false, "nearest_neighbours_Å": {"V–V": 2.28, "V–P": 2.57, "V–Ge": 2.63}, "neighbours": {"V1 and V3": "10 V (2 at 2.33 to 2.40 and 8 at 2.87 to 2.95 Å) and 4 Ge at 2.63 Å", "V2 and V4": "10 V (2 at 2.28 to 2.41 and 8 at 2.83 to 2.87 Å), 2 P at 2.61 Å and 2 Ge at 2.64 Å", "V5": "10 V (2 at 2.30 to 2.40 and 8 at 2.83 to 2.95 Å), 1 P at 2.57 Å and 3 Ge (2 at 2.64 and 1 at 2.68 Å)", "Ge1 and Ge2": "12 V at 2.63 to 2.68 Å [icosahedron]", "P": "12 V (4 at 2.57 and 8 at 2.61 Å) [PV₁₂ icosahedron]"}, "lowest_mixture_of_other_formulas": [{"formula": "V3Ge", "space_group": "Pm-3n", "share_of_atoms": 0.75, "formation_energy_eV_per_atom": -0.384, "structure_is_from": "the Materials Project"}, {"formula": "V3P", "space_group": "P4_2/n", "share_of_atoms": 0.25, "formation_energy_eV_per_atom": -0.735, "structure_is_from": "the Materials Project"}], "energy_above_that_mixture_meV_per_atom": 8}, "structure": {"cell": {"a": 4.697, "b": 4.697, "c": 9.427}, "sites": [["V", "2i", 0.2485, 0, 0], ["V", "2j", 0.2564, 0, 0.5], ["V", "2r", 0, 0.5, 0.1249], ["V", "2r", 0, 0.5, 0.3791], ["V", "4v", 0.5, 0.2555, 0.2564], ["Ge", "1f", 0.5, 0.5, 0], ["Ge", "2q", 0, 0, 0.2506], ["P", "1h", 0.5, 0.5, 0.5]], "relaxed_in": "r²SCAN", "before_relaxation": {"source": "a calculated one, made by putting other elements into a structure from the Materials Project or the Crystallography Open Database and relaxing it with the learned potential PET-OMat", "space_group": "Pmmm", "cell": {"a": 4.73, "b": 4.733, "c": 9.455}, "sites": [["V", "2i", 0.2481, 0, 0], ["V", "2j", 0.2587, 0, 0.5], ["V", "2r", 0, 0.5, 0.126], ["V", "2r", 0, 0.5, 0.3798], ["V", "4v", 0.5, 0.2547, 0.2571], ["Ge", "1f", 0.5, 0.5, 0], ["Ge", "2q", 0, 0, 0.2508], ["P", "1h", 0.5, 0.5, 0.5]]}}, "notes_on_the_results": {"notes": ["The magnetic order is undecided, since the lowest states are too close to rank with confidence. DFT often gives a metal weak moments that the real one lacks, so this one's may not be real."]}, "run_times": {"relaxation_and_ground_state": ["The learned potential PET-OMat, first guess at the structure, which DFT may not use (16 atoms): 7 s on 4 vCPUs (AMD EPYC).", "r²SCAN single point, 12 runs (16 atoms): from 15 s (180 k-points, light settings) to 2.4 min (448 k-points, spin-polarised) on 4 vCPUs, summing to 10 min.", "r²SCAN single point (16 atoms, 180 k-points, spin-polarised, light settings): 71 s on 16 vCPUs (Intel Xeon 6975P-C).", "r²SCAN relaxation (16 atoms, 180 k-points, 6 steps): 49 s on 4 vCPUs (Intel Xeon 6975P-C).", "r²SCAN single point with band energies (16 atoms, 448 k-points, bands at 203 k-points, spin-polarised): 46 s on 16 vCPUs (AMD EPYC).", "Together these used 75 vCPU-minutes."]}}